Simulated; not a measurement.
{"material": "amorphous Ti₇₇Ba₂₃ oxide", "family": "optical oxide films and glasses", "design": {"base": "Ti", "second": "Ba", "second_percent": 23, "third": null, "third_percent": 0, "fourth": null, "fourth_percent": 0}, "nominal_atomic_percent": {"Ba": 8.3, "O": 63.9, "Ti": 27.8}, "method": "One cell of this glass, which learned potentials quenched from the melt and DFT then relaxed. One cell's values scatter about the glass's. Springs kept the hot anions from pairing. So fast a quench leaves more disorder than a real glass has, and the composition may really crystallise or unmix. VASP then calculated the cells in r²SCAN+rVV10 at one k-point, without spin. A cell counts as relaxed if no force is over 0.15 eV/Å. A learned potential proposes how the ions follow a strain or a field, and directions in which it slides are pinned. That can leave one cell's modulus a fifth too high. The moduli are Voigt's averages, an upper bound. Neighbours are counted within 1.32 times the cation's usual distance to its three nearest anions, and their means are over the cations. The mean bond length averages each kind of bond's median. The formation energy is from the elements' crystals and molecules, whose runs had their own cutoff and k-meshes, with no correction. The electrons' responses are plain r²SCAN's. The spectrum is of independent electrons on a finer mesh, with the empty bands raised by HSE06's shift. Tauc's line is fitted where α is 30,000 to 200,000 per cm, and no gap is given where it ends well below the cells' lowest transitions. The index is at 633 nm, from ε∞ in a finite field, with that spectrum's dispersion.", "check_against_measurements": {"summary": "Against measurements on dense films and bulk glasses of oxides and oxynitrides, this method's mean error, and its root-mean-square error in a change, were: density 1% low and 5% (45 cases); Young's modulus 18% low and 21% (29 cases); index 1% high and 3% (34 cases); dielectric constant κ 3% low and 37% (76 cases); Tauc gap 13% low and 23% (31 cases, and 1 with no value). Over amorphous materials of all sorts, they were 1% high and 2% for 50 bond lengths, and 1% high and 13% for 53 coordination numbers. No formation energy or thermal conductivity was compared.", "properties": {"density": {"bar": "met", "least_change_taken_as_resolved": "12%"}, "Young's modulus": {"bar": "missed, with an error in a change of 21% (23% among films), against a bar of 11% and 64% for predicting no change", "least_change_taken_as_resolved": "26%"}, "refractive index": {"bar": "missed, with an error in a change of 4.1% among films, against a bar of 3.5% and 19% for predicting no change", "least_change_taken_as_resolved": "7%"}, "dielectric constant κ": {"bar": "missed, with an error in a change of 37% (45% among films), against a bar of 15% and 90% for predicting no change", "least_change_taken_as_resolved": "57%"}, "Tauc gap": {"bar": "missed, with an error in a change of 23%, against a bar of 9% and 39% for predicting no change", "least_change_taken_as_resolved": "26%"}, "mean bond length": {"bar": "missed, with an error in a change of 2.7% among films, against a bar of 2% and 22% for predicting no change", "least_change_taken_as_resolved": "4%"}, "mean coordination number": {"bar": "missed, with an error in a change of 13% (15% among films), against a bar of 10% and 69% for predicting no change", "least_change_taken_as_resolved": "17%"}}}, "atoms_in_the_cell": {"Ba": 8, "O": 64, "Ti": 28}, "density_g_per_cm3": 4.359, "youngs_modulus_gpa": 100.562, "mean_coordination": 6.278, "mean_bond_length_angstrom": 2.209, "formation_energy_ev_per_atom": -3.368, "static_dielectric_constant": 23.729, "refractive_index": 2.2, "tauc_gap_ev": 4.304, "bulk_modulus_gpa": 79.034, "shear_modulus_gpa": 39.04, "electronic_dielectric_constant": 4.596, "hse06_gap_between_levels_at_gamma_ev": 4.042, "failures": [], "structure_from_the_learned_potential": {"cubic_cell_side_angstrom": 10.96, "positions_angstrom": {"Ba": [[6.53, 9.128, 10.284], [10.83, 10.217, 7.411], [3.826, 2.934, 0.596], [5.418, 8.199, 2.909], [0.653, 7.85, 2.461], [6.564, 10.215, 6.369], [3.456, 5.134, 4.154], [8.352, 5.167, 0.527]], "O": [[2.355, 5.463, 6.559], [4.268, 5.932, 1.778], [5.797, 1.632, 5.04], [1.091, 5.277, 8.807], [7.102, 2.376, 9.304], [2.426, 0.351, 7.105], [5.865, 4.453, 10.712], [8.907, 8.23, 6.689], [1.299, 10.081, 4.113], [8.825, 7.476, 9.593], [1.659, 8.514, 6.318], [6.699, 3.684, 6.836], [10.634, 1.995, 3.592], [4.547, 9.443, 8.457], [6.938, 9.933, 3.917], [7.946, 10.021, 1.413], [3.952, 8.956, 0.532], [0.972, 3.493, 10.547], [10.078, 0.105, 2.258], [8.15, 1.419, 3.664], [4.548, 3.725, 8.285], [10.487, 4.146, 7.037], [7.116, 7.064, 4.811], [8.446, 5.694, 6.459], [5.165, 5.923, 6.554], [1.958, 3.019, 7.85], [0.902, 4.252, 4.291], [2.402, 1.426, 4.311], [10.666, 6.117, 0.209], [2.899, 7.829, 3.803], [9.164, 10.846, 5.308], [4.98, 1.036, 7.628], [8.914, 3.494, 5.197], [4.775, 7.245, 9.746], [4.371, 8.388, 6.048], [6.6, 7.856, 7.882], [1.722, 4.892, 1.731], [2.299, 9.872, 9.647], [2.957, 7.172, 8.19], [1.737, 7.342, 10.74], [0.267, 1.63, 6.044], [7.559, 3.112, 2.042], [10.858, 6.583, 5.804], [6.207, 4.489, 4.248], [0.238, 7.803, 8.415], [4.014, 0.34, 2.087], [9.4, 3.572, 9.193], [1.662, 2.067, 1.97], [9.5, 5.848, 3.893], [3.628, 2.961, 5.851], [1.52, 10.423, 1.489], [3.213, 5.083, 10.142], [3.884, 0.747, 10.253], [10.432, 9.07, 0.22], [6.537, 7.015, 0.82], [9.154, 1.55, 0.335], [8.701, 10.725, 9.583], [10.769, 1.5, 8.954], [10.075, 3.69, 1.813], [9.394, 8.611, 3.783], [7.579, 5.213, 8.667], [8.757, 1.874, 7.221], [4.196, 10.374, 4.584], [4.959, 2.6, 2.902]], "Ti": [[3.124, 10.546, 0.641], [3.072, 8.185, 9.852], [10.387, 4.852, 5.169], [1.229, 6.94, 7.095], [6.271, 3.931, 8.994], [5.092, 6.096, 0.252], [3.615, 10.953, 8.574], [0.979, 0.513, 2.96], [2.786, 9.127, 4.966], [4.716, 7.518, 7.508], [2.04, 1.874, 6.228], [0.752, 3.522, 2.539], [8.971, 7.316, 4.988], [4.139, 1.041, 3.817], [8.701, 3.821, 7.362], [1.497, 5.282, 10.825], [9.344, 10.558, 0.51], [6.674, 5.456, 5.694], [10.648, 7.607, 10.14], [8.902, 1.6, 9.296], [6.6, 2.802, 3.594], [0.296, 3.304, 8.877], [5.17, 2.522, 6.648], [8.189, 7.047, 7.943], [9.526, 1.708, 5.288], [9.158, 2.124, 2.145], [2.805, 4.704, 8.16], [8.554, 10.312, 3.542]]}}, "structure_relaxed_by_dft": {"cubic_cell_side_angstrom": 10.967, "positions_angstrom": {"Ba": [[6.535, 9.138, 10.287], [10.84, 10.212, 7.415], [3.843, 2.945, 0.615], [5.416, 8.219, 2.888], [0.695, 7.878, 2.447], [6.562, 10.222, 6.375], [3.455, 5.143, 4.156], [8.353, 5.171, 0.532]], "O": [[2.377, 5.457, 6.58], [4.253, 5.953, 1.773], [5.829, 1.634, 5.058], [1.096, 5.283, 8.809], [7.121, 2.407, 9.298], [2.412, 0.332, 7.095], [5.86, 4.474, 10.708], [8.916, 8.221, 6.687], [1.327, 10.089, 4.104], [8.825, 7.485, 9.599], [1.637, 8.506, 6.308], [6.708, 3.699, 6.85], [10.647, 1.981, 3.591], [4.555, 9.481, 8.487], [6.946, 9.932, 3.922], [7.961, 10.003, 1.418], [3.94, 8.983, 0.525], [0.99, 3.493, 10.544], [10.085, 0.107, 2.25], [8.16, 1.405, 3.657], [4.554, 3.744, 8.269], [10.489, 4.132, 7.048], [7.119, 7.065, 4.805], [8.449, 5.686, 6.455], [5.17, 5.944, 6.565], [1.964, 3.001, 7.858], [0.904, 4.246, 4.3], [2.394, 1.433, 4.308], [10.677, 6.118, 0.202], [2.922, 7.836, 3.832], [9.174, 10.843, 5.302], [4.971, 1.056, 7.64], [8.91, 3.485, 5.206], [4.766, 7.261, 9.727], [4.367, 8.421, 6.089], [6.611, 7.869, 7.894], [1.719, 4.896, 1.734], [2.271, 9.891, 9.62], [2.945, 7.222, 8.191], [1.739, 7.348, 10.734], [0.265, 1.627, 6.047], [7.579, 3.129, 2.064], [10.865, 6.559, 5.823], [6.191, 4.482, 4.268], [0.231, 7.795, 8.416], [4.006, 0.345, 2.103], [9.416, 3.567, 9.207], [1.668, 2.068, 1.965], [9.512, 5.847, 3.893], [3.64, 2.944, 5.829], [1.507, 10.429, 1.472], [3.215, 5.088, 10.15], [3.857, 0.769, 10.264], [10.439, 9.066, 0.226], [6.522, 7.024, 0.8], [9.142, 1.545, 0.338], [8.706, 10.728, 9.593], [10.776, 1.491, 8.966], [10.095, 3.68, 1.804], [9.411, 8.61, 3.782], [7.604, 5.22, 8.681], [8.762, 1.864, 7.224], [4.198, 10.401, 4.608], [4.978, 2.597, 2.914]], "Ti": [[3.115, 10.582, 0.653], [3.058, 8.224, 9.854], [10.389, 4.843, 5.171], [1.232, 6.926, 7.11], [6.28, 3.953, 8.99], [5.071, 6.11, 0.236], [3.603, 0.007, 8.583], [0.989, 0.518, 2.963], [2.802, 9.133, 5.002], [4.723, 7.517, 7.539], [2.04, 1.867, 6.23], [0.761, 3.521, 2.546], [8.979, 7.31, 4.982], [4.143, 1.058, 3.842], [8.704, 3.806, 7.364], [1.494, 5.286, 10.833], [9.352, 10.554, 0.514], [6.676, 5.467, 5.697], [10.64, 7.61, 10.141], [8.918, 1.6, 9.316], [6.623, 2.798, 3.61], [0.29, 3.298, 8.881], [5.181, 2.528, 6.648], [8.197, 7.047, 7.942], [9.531, 1.689, 5.297], [9.175, 2.119, 2.145], [2.812, 4.678, 8.172], [8.563, 10.303, 3.528]]}}, "run_times": ["melt and quench on the learned potential PET-MAD-S 1.6 (with VASP's single points, to correct its pressure), 6 runs (100 to 102 atoms): 5,471 to 10,446 s each on 4 vCPUs (AMD EPYC, Intel Xeon).", "r²SCAN+rVV10 relaxation in VASP, 6 runs (100 to 102 atoms): 518 to 841 s each on 16 vCPUs (AMD EPYC, Intel Xeon).", "r²SCAN response to a field in VASP, 4 runs (100 to 102 atoms): 1,205 to 2,543 s each on 16 vCPUs (AMD EPYC, Intel Xeon).", "r²SCAN+rVV10 force constants in VASP, 4 runs (100 to 102 atoms): 703 to 1,462 s each on 16 vCPUs (AMD EPYC, Intel Xeon).", "r²SCAN+rVV10 elastic constants in VASP, 6 runs (100 to 102 atoms): 1,264 to 3,909 s each on 16 vCPUs (AMD EPYC, Intel Xeon).", "HSE06 levels in VASP, 4 runs (100 to 102 atoms): 213 to 497 s each on 16 vCPUs (AMD EPYC, Intel Xeon).", "r²SCAN optical spectrum in VASP, 4 runs (100 to 102 atoms): 766 to 1,195 s each on 16 vCPUs (AMD EPYC, Intel Xeon)."]}